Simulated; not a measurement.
{"formula": "RaTe2", "space_group": "C2/c", "property": "spin–orbit splittings at the band edges", "method": {"name": "r²SCAN with spin–orbit coupling", "program": "dft", "known_error": "In our tests on 11 semiconductors with no atom heavier than tellurium, r²SCAN's split-off energies were typically 5% under the measured ones (in Carrier and Wei, arXiv:cond-mat/0403409), while its gaps are usually too narrow, and its spin splittings have had only one test against measurement (Sakano et al., arXiv:1205.3005)."}, "notes": ["The bands, and so the gap, were made self-consistent with spin–orbit coupling, with no atom moved.", "The crystal has an inversion, which with time reversal keeps every level twofold, so no band's spins are split.", "Coordinates of k are in the reciprocal axes of the conventional cell.", "The remaining notes are on the crystal's structure and ground state.", "Nearly all the compounds of Ra from which the hull is built are copies of like elements' compounds, so a missing competing phase is likelier than usual.", "Without spin–orbit coupling, a narrow gap in r²SCAN+rVV10 of a compound of Sb, Te, Hg or Tl can be too wide as well as too narrow.", "With spin–orbit coupling a gap in r²SCAN+rVV10 is usually too narrow, so it needn't be nearer the real one than the gap without."], "values": {"r²SCAN_gap_without_the_coupling_eV": 0.61, "r²SCAN_gap_with_the_coupling_eV": 0.49, "valence_top_at": "zone-boundary point k = (0.5, 0.5, −0.5)", "conduction_bottom_at": "zone-boundary point k = (1, 0, 0)", "valence_spin_splitting_meV": 0, "valence_spin_splitting_coefficient_α_eV_Å": 0, "conduction_spin_splitting_meV": 0, "conduction_spin_splitting_coefficient_α_eV_Å": 0}, "structure": {"cell": {"a": 10.875, "b": 5.334, "c": 10.07, "beta": 117.46}, "sites": [["Ra", "4e", 0, 0.1153, 0.25], ["Te", "8f", 0.1538, 0.3851, 0.0314]], "relaxed_in": "r²SCAN+rVV10", "starting_structure": "a guess, made by putting other elements into another crystal's structure, with its cell estimated from like compounds, by learned potentials and a fit to DFT's volumes"}, "ground_state": {"method": "r²SCAN+rVV10", "program": "dft", "energy_above_hull_meV_per_atom": 31, "magnetic_order": "none"}, "notes_on_the_results": {"notes": ["Without the coupling, neither edge is a threefold level that lies clear of the other bands, so no split-off energy is given.", "The remaining notes are on the crystal's structure and ground state.", "Another structure of this formula, one built by analogy with a form of BaTe₂, in space group I4/mcm, lies 22 meV per atom below the crystal."]}, "run_times": {"this_property": ["r²SCAN single point, 2 runs (6 atoms): 10 s (50 k-points) and 36 s (192 k-points) on 4 vCPUs (Intel Xeon).", "r²SCAN single point with band energies (6 atoms, 98 k-points, bands at 155 k-points): 16 s on 16 vCPUs (Intel Xeon).", "r²SCAN single point with band energies (6 atoms, 98 k-points, bands at 14 k-points): 18 s on 4 vCPUs (Intel Xeon).", "r²SCAN+SOC single point with band energies (6 atoms, 64 k-points, with a search for the band edges over many further k-points): 2.1 min on 16 vCPUs (AMD EPYC).", "Together these used 42 vCPU-minutes."]}}